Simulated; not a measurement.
{"formula": "NaTl2TiF6", "space_group": "I4/mmm", "property": "effective masses", "method": {"name": "r²SCAN+U without spin–orbit coupling or phonons, as the bare bands' conductivity masses, averaged over each edge's carriers at 300 K", "program": "The DFT code and BoltzTraP2 26.3.1"}, "notes": ["A carrier's mass is the harmonic mean over directions.", "The distance to the next band is the least at one k-point, among the states within 0.1 eV of the edge.", "A density-of-states mass is that of one band with both spins which would hold as many carriers.", "Spin–orbit coupling on its heavy atoms can change the masses markedly.", "The moments are held in their order, which a real crystal may have lost at 300 K. Another order, even of nearly the same energy, can halve or double a heavy mass.", "Values are capped at 50 mₑ. A heavier mass is only rough, and the interpolation's noise can make it far too light.", "These masses can depend strongly on the U, and with the same U two codes differed by a quarter in one of our tests. Real carriers in such a crystal may hop as small polarons, which are left out.", "Coordinates of k are in the reciprocal axes of the conventional cell.", "The remaining notes are on the crystal's structure and ground state.", "In our tests on five chlorides and bromides, the gap in r²SCAN with a U was up to 1.5 eV too narrow. We have tested no fluoride, whose gap may be several eV too narrow.", "With spin–orbit coupling a gap in r²SCAN+U is usually too narrow, so it needn't be nearer the real one than the gap without.", "r²SCAN+U can choose the wrong magnetic order, or give one to a crystal that really has none.", "A U can give moments to a compound with one d electron that really has none, as it does the metal SrVO₃, and VO₂, whose ions really pair.", "With a U, an order of the d orbitals can distort a crystal far more than it really does."], "caution": "Some of these results are doubtful; see the notes after them.", "values": {"electron_mass_mₑ": 0.46, "electron_masses_by_direction_mₑ": {"in the ab plane": 0.66, "along c": 0.29}, "electron_density_of_states_mass_mₑ": 0.35, "effective_density_of_conduction_states_at_300_K_per_cm3": 5.3e+18, "conduction_bottom_at": "zone-boundary point k = (0, 0, 1)", "distance_to_the_next_conduction_band_of_its_spin_eV": 0.24, "distance_to_the_conduction_bottom_of_the_other_spin_eV": 0.08, "hole_mass_mₑ": 21, "hole_masses_by_direction_mₑ": {"in the ab plane": 14, "along c": "over 50"}, "hole_density_of_states_mass_mₑ": 14, "effective_density_of_valence_states_at_300_K_per_cm3": 1.3e+21, "valence_top_at": "zone-boundary point k = (0.5, 0.5, 0)", "distance_to_the_next_valence_band_of_its_spin_eV": 2.94, "distance_to_the_valence_top_of_the_other_spin_eV": "over 3"}, "structure": {"cell": {"a": 6.068, "c": 8.387}, "sites": [["Na", "2a", 0, 0, 0], ["Tl", "4d", 0, 0.5, 0.25], ["Ti", "2b", 0, 0, 0.5], ["F", "4e", 0, 0, 0.2698], ["F", "8h", 0.2655, 0.2655, 0]], "relaxed_in": "r²SCAN+U (U = 1.4 eV on Ti)", "starting_structure": "a calculated one from the Open Quantum Materials Database"}, "ground_state": {"method": "r²SCAN+U", "program": "dft", "energy_above_hull_meV_per_atom": 0, "magnetic_order": "ferromagnetic", "kind_of_order_is_decided_in_this_method": false}, "notes_on_the_results": {"notes": ["Holes, whose edge lies at the zone-boundary point k = (0.5, 0.5, 0): 14.5 mₑ in the ab plane and 240 along c, with a harmonic mean of 21.1. Their density-of-states mass, that of one band with both spins which would hold as many carriers as all their valleys do, is 13.6 mₑ. At the edge's own wavevector, the next band of its spin lies 3.21 eV lower. Among the states within 0.1 eV of the edge, that vertical distance falls to about 2.94 eV. The other spin's edge lies about 3.02 eV lower.", "The remaining notes are on the crystal's structure and ground state.", "The crystal's relaxation began in space group I4/m with 10 atoms in the primitive cell, and ended within 0.03 Å of the higher symmetry of space group I4/mmm.", "The magnetic order is undecided, since the lowest states are too close to rank with confidence."], "on_the_method": {"known_error": "We have no test on magnets or on bands as narrow as its holes', whose masses depend strongly on the functional and the U, and whose real carriers often hop as small polarons."}}, "run_times": {"this_property": ["r²SCAN+U single point with band energies, 6 runs (10 atoms, 252 k-points, spin-polarised): from 7 s (bands at 1 k-point) to 21 s (bands at 100 k-points) on 16 vCPUs (Intel Xeon), summing to 91 s.", "BoltzTraP2, band interpolation and Boltzmann transport (10 atoms, 5 bands, 598 irreducible k-points): 7 s on 4 vCPUs (AMD EPYC).", "Together these used 25 vCPU-minutes."]}}